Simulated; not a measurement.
{"formula": "Pb2MgSnCl8", "space_group": "P2/m", "property": "Mössbauer parameters", "of": {"nucleus": "119Sn"}, "method": {"name": "r²SCAN+rVV10", "program": "dft", "known_error": "In our tests its isomer shifts missed 27 measured ones by 0.12 mm/s on average, and its splittings were typically a quarter off, and too large for tin(II)."}, "notes": ["The parameters are for atoms at rest. Velocities are for the γ ray of 23.87 keV. The splitting has the sign of eQVzz, for the excited level's tabulated quadrupole moment Q of −132 mb (Stone, IAEA, INDC(NDS)-0833, 2021).", "The isomer shift is against CaSnO₃ or SnO₂, from the density at the nucleus by a straight line that is fitted to the measured shifts of 27 sites. How well it ranks similar crystals hasn't been tested.", "Spin–orbit coupling is left out, which can move the gradients at and beside Pb and Sn. In our tests it moved some heavy elements' by next to nothing, and Bi's in Bi₂Se₃ by over half.", "The remaining notes are on the crystal's structure and ground state.", "Without spin–orbit coupling, the gap in r²SCAN+rVV10 of a halide of Tl or Pb is typically about 10% too narrow.", "With spin–orbit coupling a gap in r²SCAN+rVV10 is usually too narrow, so it needn't be nearer the real one than the gap without."], "values": {"sites": {"Sn": {"isomer_shift_mm_per_s": 4.37, "quadrupole_splitting_mm_per_s": -0.37, "Vzz_1e21_V_per_m2": 4.36, "asymmetry": 0.29, "Vzz_axis": "at 88° to its shortest bond (to Cl)"}}}, "structure": {"cell": {"a": 6.275, "b": 8.316, "c": 6.533, "beta": 90.15}, "sites": [["Pb", "2i", 0, 0.2371, 0], ["Mg", "1g", 0.5, 0, 0.5], ["Sn", "1h", 0.5, 0.5, 0.5], ["Cl", "2m", 0.2792, 0, 0.8213], ["Cl", "2n", 0.2512, 0.5, 0.8546], ["Cl", "4o", 0.2686, 0.2242, 0.3606]], "relaxed_in": "r²SCAN+rVV10", "starting_structure": "a calculated one from the Alexandria database"}, "ground_state": {"method": "r²SCAN+rVV10", "program": "dft", "energy_above_hull_meV_per_atom": 76, "magnetic_order": "none"}, "notes_on_the_results": {"notes": ["By Löwdin's projections, Sn's valence shell holds 1.96 s and 1.28 p electrons, of which the p orbital along the axis of Vzz holds 0.38 electrons, and the two across it 0.45 each on average. These counts move charge from anions to cations, so they compare only between sites with like neighbours, and to about 0.03 electron. In our tests an imbalance of under 0.2 electron followed the gradient poorly. In a few test crystals an s electron was worth about +3.6 mm/s of shift, and a p electron −0.4."]}, "run_times": {"this_property": ["r²SCAN+rVV10 single point with electric field gradients (12 atoms, 108 k-points): 13 s on 16 vCPUs (Intel Xeon).", "r²SCAN+rVV10 single point (12 atoms, 108 k-points): 14 s on 16 vCPUs (Intel Xeon).", "Together these used 7.2 vCPU-minutes."]}}